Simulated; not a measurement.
{"formula": "Tl2Cu2ZrS4", "space_group": "C2/m", "property": "spin–orbit splittings at the band edges", "method": {"name": "r²SCAN with spin–orbit coupling", "program": "dft", "known_error": "In our tests on 11 semiconductors with no atom heavier than tellurium, r²SCAN's split-off energies were typically 5% under the measured ones (in Carrier and Wei, arXiv:cond-mat/0403409), while its gaps are usually too narrow, and its spin splittings have had only one test against measurement (Sakano et al., arXiv:1205.3005)."}, "notes": ["The bands, and so the gap, were made self-consistent with spin–orbit coupling, with no atom moved.", "The crystal has an inversion, which with time reversal keeps every level twofold, so no band's spins are split.", "The remaining notes are on the crystal's structure and ground state.", "r²SCAN puts Cu's and Ag's filled d levels too high, so such a compound's gap is typically 0.6 to 1.1 eV too narrow, and can close."], "structure": {"cell": {"a": 13.857, "b": 3.781, "c": 7.697, "beta": 108.62}, "sites": [["Tl", "4i", 0.1405, 0, 0.5709], ["Cu", "4i", 0.3203, 0, 0.0151], ["Zr", "2a", 0, 0, 0], ["S", "4i", 0.195, 0, 0.1719], ["S", "4i", 0.4817, 0, 0.2199]], "relaxed_in": "r²SCAN", "starting_structure": "a calculated one from the Alexandria database"}, "values": {"r²SCAN_gap_without_the_coupling_eV": 0.43, "r²SCAN_gap_with_the_coupling_eV": 0.43, "valence_top_at": "Γ", "conduction_bottom_at": "Γ", "valence_spin_splitting_meV": 0, "valence_spin_splitting_coefficient_α_eV_Å": 0, "conduction_spin_splitting_meV": 0, "conduction_spin_splitting_coefficient_α_eV_Å": 0}, "ground_state": {"method": "r²SCAN", "program": "dft", "energy_above_hull_meV_per_atom": 3, "magnetic_order": "none"}, "notes_on_the_results": {"notes": ["Without the coupling, neither edge is a threefold level that lies clear of the other bands, so no split-off energy is given."]}, "run_times": {"this_property": ["r²SCAN+SOC single point with band energies (9 atoms, 80 k-points, with a search for the band edges over many further k-points): 14 s on 16 vCPUs (Intel Xeon)."]}}